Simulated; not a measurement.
{"formula": "TiRu", "space_group": "Pm-3m", "property": "phonon-limited electrical resistivity", "method": {"name": "Harmonic phonons and their coupling to the electrons by linear response in r²SCAN, without spin–orbit coupling, and then the Boltzmann equation, whose result our own script scales to the converged plasma energy", "program": "dft", "known_error": "In our tests it gave 0.35 to 1.6 times the measured resistivities of 37 compounds, and typically 0.85 times."}, "notes": ["The mesh of phonons stands for a supercell 13 Å wide. The electrons' smearing of 0.4 eV, with which the phonons were calculated, can hide a weak charge-density wave.", "The wire is a square one, whose walls scatter every electron diffusely.", "In our tests on 20 superconductors, λ in r²SCAN was typically 1.5 times the value inferred from experiment."], "structure": {"cell": {"a": 3.066}, "sites": [["Ti", "1a", 0, 0, 0], ["Ru", "1b", 0.5, 0.5, 0.5]], "relaxed_in": "r²SCAN", "starting_structure": "a measured one from the Crystallography Open Database"}, "values": {"resistivity_300K_microohm_cm": 5.2, "resistivity_rise_300K_percent_per_K": 0.4, "resistivity_77K_microohm_cm": 0.47, "resistivity_of_8nm_wire_along_best_of_three_axes_300K_microohm_cm": 26, "current_weighted_mean_free_path_300K_nm": 38, "drude_lifetime_300K_fs": 42, "electronic_thermal_conductivity_by_wiedemann_franz_300K_W_per_m_K": 140, "plasma_energy_eV": 4.7, "root_mean_square_fermi_speed_1e6_m_per_s": 0.74, "states_of_both_spins_at_fermi_level_per_eV_per_atom": 0.23, "electron_phonon_coupling_lambda": 0.13, "transport_electron_phonon_coupling": 0.12, "phonon_energy_below_which_half_of_the_transport_coupling_lies_meV": 27}, "ground_state": {"method": "r²SCAN", "program": "dft", "energy_above_hull_meV_per_atom": 0, "magnetic_order": "none"}, "notes_on_the_results": {"notes": ["In μΩ cm, the resistivity is 1207 times the transport coupling, λ_tr, over the square of the plasma energy in eV, times 0.91 for how fully 300 K excites the phonons, and times 0.89 for the rest: the current favours the states that scatter least, and the bands change within kT of the Fermi level. The rise with temperature and the value at 77 K are by Ziman's formula, which at 77 K lay 10 to 80% above the full Boltzmann equation in our tests.", "The mean free path isn't scaled to the converged plasma energy, and its convergence with the mesh for the Fermi surface wasn't checked. With an eighth of the points on the mesh for the Fermi surface, the resistivity comes out within 1%, and the wire's differs by 10%. The full mesh's density of states is within 3% of the converged one. The phonons' own mesh wasn't refined. The phonons were calculated directly at only some of the wavevectors that would double the primitive cell, so an instability there could be missed. They are only interpolated at q = (0.5, 0, 0) and q = (0.5, 0.5, 0) in the reciprocal axes of the cell that is given."]}, "run_times": {"this_property": ["r²SCAN single point (2 atoms, 500 k-points): 2 s on 4 vCPUs (AMD EPYC).", "r²SCAN relaxation, 2 runs (2 atoms): 9 s (3,456 k-points, 2 steps) and 16 s (6,750 k-points, 4 steps) on 4 vCPUs (AMD EPYC).", "r²SCAN DFPT electron–phonon coupling with its ground state, Boltzmann resistivity and Eliashberg equations (2 atoms, 1,458 k-points, 54-point q-mesh, 21,296-point fine k- and q-mesh): 6.4 min on 16 vCPUs (Intel Xeon).", "Together these used 1.7 vCPU-hours."]}}